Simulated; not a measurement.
{"formula": "Li3La2NpS6", "space_group": "C2/m", "property": "effective masses", "method": {"name": "r²SCAN without spin–orbit coupling or phonons, as the bare bands' conductivity masses, averaged over each edge's carriers at 300 K", "program": "The DFT code and BoltzTraP2 26.3.1"}, "notes": ["A carrier's mass is the harmonic mean over directions.", "The distance to the next band is the least at one k-point, among the states within 0.1 eV of the edge.", "The masses are averaged over magnetic domains.", "The moments are held in their order, which a real crystal may have lost at 300 K. Another order, even of nearly the same energy, can halve or double a heavy mass.", "In reality an actinide's 5f bands are much changed by spin–orbit coupling and by correlation, which are left out, so the figures for any edge that is made of them are only a rough guide.", "The remaining notes are on the crystal's structure and ground state.", "A partly filled 5f shell has several states in r²SCAN, and a calculation can end in one that is up to 0.1 eV per atom above the lowest, with another gap and another ranking of the magnetic orders.", "The ground state's moments on neptunium are the spins alone, without the orbital moments that spin–orbit coupling brings. The real moments on neptunium, and their order, may be quite different, or they may vanish.", "r²SCAN puts the filled 5f levels of neptunium too high and the empty ones too low, so the real gap may be much wider than r²SCAN's.", "With spin–orbit coupling a gap in r²SCAN is usually too narrow, so it needn't be nearer the real one than the gap without.", "r²SCAN can choose the wrong magnetic order, or give one to a crystal that really has none."], "caution": "Some of these results are doubtful; see the notes after them.", "structure": {"cell": {"a": 7.125, "b": 12.398, "c": 6.616, "beta": 110.62}, "sites": [["Li", "2a", 0, 0, 0], ["Li", "4g", 0, 0.3452, 0], ["La", "4h", 0, 0.1675, 0.5], ["Np", "2d", 0, 0.5, 0.5], ["S", "4i", 0.2565, 0, 0.7547], ["S", "8j", 0.2463, 0.3375, 0.7555]], "relaxed_in": "r²SCAN", "starting_structure": "a calculated one from the Alexandria database"}, "values": {"electron_mass_mₑ": 0.59, "electron_masses_by_direction_mₑ": {"at 5° from the normal to the bc plane": 0.6, "across that direction": 0.58}, "electron_density_of_states_mass_mₑ": 1.3, "effective_density_of_conduction_states_at_300_K_per_cm3": 3.9e+19, "distance_to_the_next_conduction_band_of_its_spin_eV": 0.33, "hole_mass_mₑ": 16, "hole_masses_by_direction_mₑ": {"at 7° from [10−1]": 11, "along b": 17, "at 12° from [101]": 23}, "hole_density_of_states_mass_mₑ": 9.3, "effective_density_of_valence_states_at_300_K_per_cm3": 7.1e+20, "distance_to_the_next_valence_band_of_its_spin_eV": 0.0}, "ground_state": {"method": "r²SCAN", "program": "dft", "energy_above_hull_meV_per_atom": 52, "magnetic_order": "antiferromagnetic", "kind_of_order_is_decided_in_this_method": false}, "notes_on_the_results": {"notes": ["The gap of these bands, 1.15 eV, is well under HSE06's, 1.96, so their edges may be other states than the real ones, or have other shapes.", "The magnetic cell is twice as large as the crystal's primitive cell. That folds the bands, so the next band can be the same one, brought from another wavevector.", "The remaining notes are on the crystal's structure and ground state.", "The magnetic order is undecided, since the orders that were compared may have ended in different structures or states."], "on_the_method": {"known_error": "We have no test on magnets or on bands as narrow as its holes', whose masses depend strongly on the functional, and whose real carriers often hop as small polarons."}}, "run_times": {"this_property": ["r²SCAN single point with band energies, 5 runs (24 atoms, 80 k-points, spin-polarised): from 3.0 min (bands at 55 k-points) to 13 min (bands at 320 k-points) on 16 vCPUs (Intel Xeon), summing to 34 min.", "BoltzTraP2, band interpolation and Boltzmann transport (24 atoms, 14 bands, 558 irreducible k-points): 6 s on 4 vCPUs (AMD EPYC).", "Together these used 9.0 vCPU-hours."]}}